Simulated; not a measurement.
{"formula": "Cu2MgSnTe4", "space_group": "I-4", "property": "point defect", "of": {"defect": "Cu vacancy", "site": ["Cu", "2c", 0, 0.5, 0.25]}, "method": {"name": "HSE06 supercell at one k-point, with the atoms held where r²SCAN+rVV10 left them after a search in PBEsol, and corrected for its size", "program": "VASP 6.6.1, with our DFT code for the band gap and the permittivities, and pydefect 0.10.1 for the correction"}, "notes": ["A shallow level's depth isn't the hybrid's own, since the model takes its mass and permittivity from the study in r²SCAN.", "The remaining notes are on the crystal's structure and ground state.", "The ground state's two gaps alone don't show whether spin–orbit coupling has inverted the bands.", "r²SCAN+rVV10 puts Cu's and Ag's filled d levels too high, so such a compound's gap is typically 0.6 to 1.1 eV too narrow, and can close.", "With spin–orbit coupling a gap in r²SCAN+rVV10 is usually too narrow, unless the bands are inverted, so it needn't be nearer the real one than the gap without."], "caution": "Some of these results are doubtful; see the notes after them.", "values": {"host_band_gap_eV": 0.71, "stable_charges": [0, -1], "transition_levels": [{"charges": "0/-1", "above_valence_band_eV": 0.05, "below_conduction_band_eV": 0.66, "kind": "shallow acceptor"}]}, "structure": {"cell": {"a": 6.178, "c": 12.358}, "sites": [["Cu", "2a", 0, 0, 0], ["Cu", "2c", 0, 0.5, 0.25], ["Mg", "2b", 0, 0, 0.5], ["Sn", "2d", 0, 0.5, 0.75], ["Te", "8g", 0.2196, 0.2509, 0.1233]], "relaxed_in": "r²SCAN+rVV10", "starting_structure": "a calculated one from the Open Quantum Materials Database"}, "ground_state": {"method": "r²SCAN+rVV10", "program": "our DFT code", "energy_above_hull_meV_per_atom": 30, "magnetic_order": "none"}, "notes_on_the_results": {"notes": ["Charges from +1 to −1 were calculated, in a supercell of 48 atoms whose images lie 11.6 Å apart. There, at one mean-value k-point, away from Γ, VASP relaxed seven defect structures with PBEsol, and then, with r²SCAN+rVV10, the best at each charge that the defect held. A relaxation stops, often at its first step in the second functional, once it is predicted to gain under 4 meV more in the first or 8 meV in the second, and that gain is counted. One that runs out of steps may have up to 50 meV left. The size correction (after Kumagai and Oba) uses a static permittivity of 11.8 to 12.0 by axis, from our DFT code's perturbation theory with r²SCAN. That functional gives this crystal a direct gap of only 0.30 eV, so the permittivity is a rough one, from a coarse k-mesh that avoids the points of high symmetry. Of two sites it is on the one that is lowest at a charge of −1, by 0.02 eV in PBEsol. Its other charges were started only there, and on another site its levels may differ.", "VASP then ran HSE06 on two of the defect's structures and on the perfect cell, with the atoms held. Those are the states that were stable in r²SCAN or might become so, and the hybrid hasn't tested any other charge. The valence-band top is the perfect cell's highest level, moved by r²SCAN's step from its k-point to the true top, and the gap of 0.7 eV is HSE06's by our DFT code. These values leave out spin–orbit coupling, which narrows the ground state's gap by 0.15 eV.", "As the Fermi level rises through the gap, the defect's charge goes from 0 to −1. (0/−1) is shallow: no deeper state of its hole was found, and a hydrogen-like model with a calculated band mass of 0.49 free-electron masses binds it by roughly 0.047 eV. No positive state was found to be stable in the gap.", "Counting from the valence-band top, the study from r²SCAN+rVV10's energies, in the same gap, has (0/−1) shallow, about 0.047 eV from the valence-band top by a hydrogen-like model.", "At a charge of −1, its 4 nearest Te (at first 2.58 Å away) move about 0.1 Å inwards.", "In HSE06 some of the charge is in a band at a charge of 0, so that state is left out.", "These further numbers aren't settled. A state at a charge of 0 isn't counted, since some of the charge is in a band. If it is counted, then by HSE06's own states, at 0 and −1, (0/−1) lies 0.08 eV inside the valence band. The energy of so spread a hole depends on the cell. At its one k-point, the perfect crystal's highest filled level lies 0.30 eV below the valence-band top, and the hole gains up to 0.09 eV by exchange with itself."], "on_the_method": {"known_error": "This sort of defect wasn't checked systematically, but donors' levels deeper than 0.1 eV were 0.3 eV from measured ones on average, and anion vacancies' 0.5 eV."}}, "run_times": {"this_property": ["Our DFT code, r²SCAN single point, 2 runs (8 atoms): 8 s (36 k-points) and 13 s (144 k-points) on 4 vCPUs (AMD EPYC).", "Our DFT code, r²SCAN single point with band energies, 3 runs (8 atoms, 5×5×5 k-mesh): from 11 s (bands at 3 k-points) to 29 s (bands at 80 k-points) on 4 vCPUs (AMD EPYC), summing to 53 s.", "Our DFT code, HSE06 single point with band energies, 2 runs (8 atoms, 75 k-points): 70 s (bands at 3 k-points) and 91 s (bands at 2 k-points) on 16 vCPUs.", "Our DFT code, HSE06 single point (8 atoms, 75 k-points): 54 s on 16 vCPUs (Intel Xeon).", "Our DFT code, r²SCAN single point with band energies (8 atoms, 75 k-points, bands at 4 k-points): 14 s on 4 vCPUs (Intel Xeon).", "Our DFT code, r²SCAN DFPT permittivity and Born charges with their ground state (8 atoms, 32 k-points): 14 min on 4 vCPUs (Intel Xeon).", "Our DFT code, r²SCAN DFPT Γ-point phonons with their ground state (8 atoms, 32 k-points): 14 min on 16 vCPUs (Intel Xeon).", "pydefect, finite-size charge corrections, 7 runs: 2 s each on 4 vCPUs, summing to 14 s.", "Its runs, timed or not, include those on the perfect crystal, and the semilocal search for the defect's structures."]}}